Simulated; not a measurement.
{"formula": "Pd3InAl2", "space_group": "P4/mmm", "property": "optical response and colour of a metal", "method": {"name": "r²SCAN", "program": "dft", "known_error": "In our tests on 21 metals, its reflectance near 633 nm missed the measured one by 4 percentage points in the median, but by 19 to 28 in copper, TiN and AuAl₂, and in an earlier test by 38 in VN."}, "notes": ["The spectrum is that of independent particles, without local fields or spin–orbit coupling. The free electrons' damping isn't calculated, but taken as 0.1 eV. The transitions between bands are smeared by 0.1 eV, and their lifetimes, which would smooth peaks and dips, are left out.", "A reflectance is a flat surface's at normal incidence, and the colour is that of its mirror reflection in daylight. They and ε are means over polarisations. The film is free-standing and has that mean ε, and the sunlight is AM1.5G. The sphere is far smaller than the wavelength, and a value for a range is a mean over photon energy. The dip is the lowest clear local minimum from 390 to 750 nm, and its place is only rough.", "The lowest plasmon is taken as the first energy at which ε₁ rises through zero with an ε₂ under 2, or under 5 if that zero is sharp. The strongest peak of energy loss can lie far higher. Over 8 eV ε₁ often grazes zero, so the plasmon can be many eV wide, and another zero could have counted. Its energy hasn't been tested against measurement."], "structure": {"cell": {"a": 3.091, "c": 9.61}, "sites": [["Pd", "1a", 0, 0, 0], ["Pd", "2g", 0, 0, 0.303], ["In", "1d", 0.5, 0.5, 0.5], ["Al", "2h", 0.5, 0.5, 0.157]], "relaxed_in": "r²SCAN", "starting_structure": "a calculated one from the Alexandria database"}, "values": {"unscreened_plasma_energy_of_free_electrons_eV": 7.24, "least_unscreened_plasma_energy_over_polarisations_eV": 5.8, "polarisation_of_plasmon_and_onset": "across c", "lowest_plasmon_eV": 15.22, "interband_onset_eV": null, "reflectance_percent": {"450 nm": 38, "550 nm": 38, "633 nm": 67, "650 nm": 73}, "permittivity_at_633_nm": {"ε1": -5.5, "ε2": 5.0}, "dip_in_reflectance": {"wavelength_nm": 490, "reflectance_percent": 36}, "interband_ε2": {"0.5 eV": 19, "0.75 eV": 12, "1 eV": 11, "1.25 eV": 8.1, "1.5 eV": 6.0, "2 eV": 4.4, "3 eV": 9.6, "5 eV": 6.6}, "plasmonic_quality_−ε1/ε2_at_633_nm": 1.1, "colour_CIELAB": {"L*": 71, "a*": 16, "b*": 6, "C*": 18}, "sunlight_absorbed_by_an_opaque_piece_percent": 31, "daylight_through_a_10_nm_film_percent": 52, "width_of_hyperbolic_range_eV": 0.0, "absorption_of_a_small_sphere_in_water_um2_per_um3": {"400 to 700 nm": 29, "700 to 1350 nm": 2.9}, "mean_interband_ε2_from_800_to_2500_nm": 10}, "ground_state": {"method": "r²SCAN", "program": "dft", "energy_above_hull_meV_per_atom": 17, "magnetic_order": "none"}, "notes_on_the_results": {"notes": ["The free electrons' plasma energy is 7.24 eV (7.9 across c and 5.8 along c). The plasmon is given for light polarised across c, where the crystal conducts best. That polarisation's ε₁ first rises through zero at 2.34 eV, but with an ε₂ of 5.7 that is too damped to count as a plasmon. The lowest zero that is sharp, or has little loss, is the plasmon at 15.22 eV.", "Up to 8 eV, the mean ε₂ of the transitions between bands has a local peak of 9.4 at 3.1 eV. For light polarised across c, the ε₂ of the transitions between bands is already over 1 at 0.3 eV, the lowest energy that is looked at, so no onset is given. A clear window, in which it stays under 1 just above the plasmon, is looked for only where the plasmon lies under 5 eV.", "At 633 nm, by axis, ε is −5.4 + 2.7i across c and −5.8 + 9.5i along c. Depending on the polarisation, it reflects 72% across c and 57% along c, a contrast of 15 points.", "Between 0.5 and 5 eV, a small sphere of it in water absorbs with its most prominent peak at 2.02 eV, where its cross-section for each volume is 53 μm² per μm³ and ε is −4.0 + 3.1i for the polarisation that absorbs most. The sphere's plasmon needs ε₁ near −3.5 and a small ε₂.", "From 2.34 eV to 3.81 eV, ε₁ is negative for one polarisation and positive for another, and that is the widest of several such stretches. But to count as hyperbolic it has to be larger in size than ε₂ in both, and no such range is 0.05 eV wide. Within that stretch it comes nearest at 3.04 eV, where ε is 2.0 + 9.5i across c and −1.1 + 9.9i along c."]}, "run_times": {"this_property": ["r²SCAN single point with independent-particle optics (6 atoms, 588 k-points, 147-point k-mesh for the optics, 82 bands, k·p interpolation between the k-points): 37 s on 4 vCPUs (AMD EPYC)."]}}